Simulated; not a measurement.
{"material": "amorphous Si₅₂Ge₄₈ oxide", "family": "silicate glasses and oxynitrides", "design": {"base": "Si", "second": "Ge", "second_percent": 48, "third": null, "third_percent": 0, "fourth": null, "fourth_percent": 0, "nitrogen": 0}, "nominal_atomic_percent": {"Ge": 16.0, "O": 66.67, "Si": 17.33}, "method": "The learned potential PET-MAD-S 1.6 cooled 6 melts of about 100 atoms (starting temperature 3900 to 4400 K) at 87 to 96 K/ps, with its pressure corrected to DFT's, to 45% of their starting temperature, and then to 300 K in a few ps. r²SCAN+rVV10 then relaxed each glass's atoms and volume at 0 K. Springs kept the hot anions from pairing. So fast a quench leaves more disorder than a real glass has, and the composition may really crystallise or unmix. VASP then calculated the cells in r²SCAN+rVV10 at one k-point, without spin. A cell counts as relaxed if no force is over 0.15 eV/Å. A learned potential proposes how the ions follow a strain or a field, and directions in which it slides are pinned. That can leave one cell's modulus a fifth too high. The moduli are Voigt's averages, an upper bound. Neighbours are counted within 1.32 times the cation's usual distance to its three nearest anions, and their means are over the cations. The mean bond length averages each kind of bond's median. The formation energy is from the elements' crystals and molecules, whose runs had their own cutoff and k-meshes, with no correction. The electrons' responses are plain r²SCAN's. The spectrum is of independent electrons on a finer mesh, with the empty bands raised by HSE06's shift. Tauc's line is fitted where α is 30,000 to 200,000 per cm, and no gap is given where it ends well below the cells' lowest transitions. The index is at 633 nm, from ε∞ in a finite field, with that spectrum's dispersion.", "check_against_measurements": {"summary": "Against measurements on dense films and bulk glasses of oxides and oxynitrides, this method's mean error, and its root-mean-square error in a change, were: density 1% low and 5% (45 cases); Young's modulus 18% low and 21% (29 cases); index 1% high and 3% (34 cases); dielectric constant κ 3% low and 37% (76 cases); Tauc gap 13% low and 23% (31 cases, and 1 with no value). Over amorphous materials of all sorts, they were 1% high and 2% for 50 bond lengths, and 1% high and 13% for 53 coordination numbers. No formation energy or thermal conductivity was compared.", "properties": {"density": {"bar": "met", "least_change_taken_as_resolved": "12%"}, "Young's modulus": {"bar": "missed, with an error in a change of 21% (23% among films), against a bar of 11% and 64% for predicting no change", "least_change_taken_as_resolved": "26%"}, "refractive index": {"bar": "missed, with an error in a change of 4.1% among films, against a bar of 3.5% and 19% for predicting no change", "least_change_taken_as_resolved": "7%"}, "dielectric constant κ": {"bar": "missed, with an error in a change of 37% (45% among films), against a bar of 15% and 90% for predicting no change", "least_change_taken_as_resolved": "45%"}, "Tauc gap": {"bar": "missed, with an error in a change of 23%, against a bar of 9% and 39% for predicting no change", "least_change_taken_as_resolved": "26%"}, "mean bond length": {"bar": "missed, with an error in a change of 2.7% among films, against a bar of 2% and 22% for predicting no change", "least_change_taken_as_resolved": "4%"}, "mean coordination number": {"bar": "missed, with an error in a change of 13% (15% among films), against a bar of 10% and 69% for predicting no change", "least_change_taken_as_resolved": "17%"}}}, "density_g_per_cm3": {"mean": 2.854, "standard_error": 0.091, "cells": 6}, "youngs_modulus_gpa": {"mean": 53.88, "standard_error": 5.448, "cells": 6}, "refractive_index": {"mean": 1.517, "standard_error": 0.019, "cells": 4}, "static_dielectric_constant": {"mean": 4.415, "standard_error": 0.182, "cells": 4}, "tauc_gap_ev": {"mean": 5.683, "standard_error": 0.165, "cells": 4}, "mean_coordination": {"mean": 4.015, "standard_error": 0.013, "cells": 6}, "mean_bond_length_angstrom": {"mean": 1.683, "standard_error": 0.001, "cells": 6}, "formation_energy_ev_per_atom": {"mean": -2.349, "standard_error": 0.007, "cells": 6}, "reuss_lower_bound_on_youngs_modulus_gpa": 45.514, "neighbours": {"Ge": {"O": {"number": 4.042, "median_distance_angstrom": 1.749}}, "O": {"Ge": {"number": 0.97, "median_distance_angstrom": 1.749}, "Si": {"number": 1.038, "median_distance_angstrom": 1.622}}, "Si": {"O": {"number": 3.99, "median_distance_angstrom": 1.622}}}, "spectrum": {"note": "Near and below the gap it includes the defect states that so fast a quench leaves.", "photon_energy_ev": [4.7, 5.2, 5.7, 6.2, 6.7, 7.2, 7.7, 8.2, 8.7], "epsilon_2": [0.0, 0.002, 0.034, 0.082, 0.241, 0.578, 0.779, 0.925, 0.969]}, "notes_on_the_results": {"remarks": ["HSE06's highest filled and lowest empty levels at Γ, which may be a defect's, lie 5.18, 5.40, 5.62, 4.85 eV apart in the cells. It puts the six levels on each side of the gap 1.32 eV further apart, on average, than r²SCAN does.", "Tauc's line is fitted to the cells' mean r²SCAN spectrum of independent electrons, raised by that much, where α is 30,000 to 200,000 cm⁻¹. α first reaches 10,000 cm⁻¹ at 5.90 eV and 100,000 cm⁻¹ at 7.10 eV.", "The cells' own indices are 1.466, 1.560, 1.514, 1.528, and those cells' mean density is 2.802 g/cm³."]}, "run_times": ["melt and quench on the learned potential PET-MAD-S 1.6 (with VASP's single points, to correct its pressure), 6 runs (99 to 102 atoms): 4,072 to 9,634 s each on 4 vCPUs (AMD EPYC, Intel Xeon).", "r²SCAN+rVV10 relaxation in VASP, 6 runs (99 to 102 atoms): 577 to 1,751 s each on 16 vCPUs (AMD EPYC, Intel Xeon).", "r²SCAN response to a field in VASP, 4 runs (99 to 102 atoms): 1,279 to 3,239 s each on 16 vCPUs (AMD EPYC, Intel Xeon).", "r²SCAN response to a field in VASP (again, by damped steps, as the Born charges had missed their sum rule), 3 runs (99 atoms): 2,596 to 4,060 s each on 16 vCPUs (AMD EPYC).", "r²SCAN+rVV10 force constants in VASP, 4 runs (99 to 102 atoms): 1,189 to 2,217 s each on 16 vCPUs (AMD EPYC, Intel Xeon).", "r²SCAN+rVV10 elastic constants in VASP, 6 runs (99 to 102 atoms): 1,390 to 2,364 s each on 16 vCPUs (AMD EPYC, Intel Xeon).", "HSE06 levels in VASP, 4 runs (99 to 102 atoms): 240 to 327 s each on 16 vCPUs (AMD EPYC, Intel Xeon).", "r²SCAN optical spectrum in VASP, 4 runs (99 to 102 atoms): 701 to 1,272 s each on 16 vCPUs (AMD EPYC)."]}